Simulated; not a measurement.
{"material": "amorphous C₄₃H₂₆B₂₃Si₈ at 2.093 g/cm³", "nominal_atomic_percent": {"B": 23.0, "C": 43.0, "H": 26.0, "Si": 8.0}, "how_its_cells_were_made": "Learned potentials (NEPs) cooled 6 melts of about 122 atoms (starting temperature 3500 to 4000 K) at 7.9 to 30 K/ps, at the stated density. Of several coolings of each, the amorphous one of lowest energy was annealed by the learned potential PET-MAD. The amorphous ones were 6 from the NEP fitted to PBEsol. VASP, in r²SCAN+rVV10 without spin, then relaxed each glass's atoms at 0 K. Springs hindered gas molecules from forming while it was hot. The density is an input. So fast a quench leaves far more dangling bonds than a real film has, and the composition may really crystallise or unmix.", "cell": "Number 1 of 6. One cell's values scatter about the glass's.", "atoms_in_the_cell": {"B": 28, "C": 53, "H": 32, "Si": 10}, "structure": {"method": "A learned potential's quench, last relaxed in r²SCAN+rVV10 by our DFT code.", "cubic_cell_side_angstrom": 9.979, "positions_angstrom": {"B": [[7.15, 3.92, 7.83], [3.56, 5.29, 9.62], [5.29, 9.04, 2.01], [4.85, 2.4, 6.41], [5.08, 7.42, 7.97], [3.47, 7.7, 0.45], [1.88, 6.99, 0.95], [5.96, 0.7, 0.01], [8.66, 1.24, 0.39], [7.8, 3.09, 0.16], [0.34, 7.63, 9.07], [4.28, 4.35, 2.71], [4.31, 6.85, 3.4], [6.02, 5.33, 9.23], [9.77, 9.81, 0.26], [6.14, 7.93, 0.98], [9.95, 1.21, 1.49], [8.97, 5.4, 8.54], [5.62, 8.45, 9.25], [1.58, 9.27, 2.29], [4.18, 1.39, 2.04], [5.2, 3.29, 8.52], [5.89, 7.45, 3.98], [4.85, 4.3, 5.25], [5.02, 2.71, 3.27], [1.59, 5.13, 9.11], [2.95, 7.33, 8.19], [9.77, 3.27, 9.29]], "C": [[6.74, 4.88, 3.53], [7.88, 6.2, 7.81], [4.67, 2.83, 1.75], [7.13, 0.79, 3.86], [5.95, 8.24, 5.51], [7.94, 0.42, 6.58], [3.1, 0.96, 8.53], [5.47, 4.08, 3.88], [6.64, 5.45, 7.8], [5.7, 6.26, 6.97], [5.38, 3.64, 0.9], [8.73, 5.08, 2.16], [2.66, 4.34, 3.08], [4.18, 5.82, 2.23], [8.44, 3.87, 8.67], [8.48, 6.39, 2.94], [1.23, 3.57, 8.78], [9.35, 8.25, 0.28], [3.91, 8.15, 7.17], [4.75, 5.69, 5.94], [7.28, 1.59, 9.84], [6.54, 7.34, 6.44], [3.72, 3.36, 5.89], [7.49, 4.17, 2.44], [1.86, 4.26, 1.77], [3.9, 1.62, 3.6], [1.35, 7.73, 2.25], [6.58, 5.54, 0.66], [9.4, 2.71, 0.75], [4.68, 8.65, 0.58], [0.33, 0.12, 8.68], [6.45, 6.54, 1.57], [4.83, 0.92, 5.94], [6.07, 2.71, 7.51], [4.46, 6.69, 4.92], [4.74, 8.36, 3.22], [5.83, 9.9, 8.65], [0.97, 2.28, 4.65], [7.82, 7.33, 7.01], [3.74, 0.74, 4.86], [2.24, 8.01, 9.53], [0.35, 6.07, 8.67], [6.87, 6.41, 3.05], [4.8, 4.22, 9.59], [2.93, 5.76, 8.27], [3.51, 6.19, 1.0], [9.96, 3.26, 4.01], [4.41, 8.01, 5.71], [1.18, 0.28, 1.21], [2.05, 5.41, 0.76], [6.76, 4.12, 1.11], [0.28, 8.79, 7.89], [4.92, 0.27, 1.12]], "H": [[6.55, 0.74, 2.95], [1.65, 7.22, 3.17], [0.47, 6.13, 7.55], [7.73, 3.15, 2.74], [8.1, 0.35, 3.66], [2.37, 5.23, 3.64], [8.6, 1.14, 6.07], [0.17, 1.06, 8.14], [6.79, 8.09, 9.85], [9.0, 8.99, 2.89], [8.88, 6.35, 3.96], [7.36, 4.85, 4.44], [9.44, 1.11, 2.56], [2.43, 1.51, 7.86], [2.1, 9.77, 3.27], [9.43, 8.6, 5.26], [2.19, 3.34, 1.26], [1.19, 8.7, 7.26], [0.09, 4.24, 4.5], [2.16, 8.35, 4.76], [1.95, 5.39, 5.82], [0.84, 1.27, 4.24], [8.71, 5.35, 1.1], [8.94, 2.95, 4.24], [3.63, 1.68, 9.15], [6.66, 8.83, 1.73], [1.27, 3.44, 7.69], [8.38, 8.15, 9.79], [1.94, 2.88, 9.23], [0.8, 2.21, 5.73], [2.79, 0.98, 5.38], [7.3, 1.85, 4.1]], "Si": [[7.05, 1.1, 8.04], [3.14, 5.0, 6.64], [1.92, 9.91, 9.55], [4.33, 9.97, 7.57], [3.48, 8.95, 4.43], [0.07, 3.79, 2.19], [6.47, 0.09, 5.43], [9.42, 7.81, 2.08], [2.72, 2.87, 4.32], [8.92, 8.77, 6.66]]}}, "density": {"method": "It's an input.", "g_per_cm3": 2.09}, "pressure": {"method": "The static pressure at that density, in r²SCAN+rVV10 by our DFT code.", "known_error": "It was within 1.5 GPa of VASP's in 19 films. It depends on the quench, and isn't a prediction of a deposited film's stress.", "gpa": 2.3}, "thermal_conductivity": {"method": "Calculated by the harmonic theory of Allen and Feldman, in r²SCAN+rVV10 without spin, by our plane-wave PAW DFT code. That relaxed the cell's atoms again at its volume, to 0.003 eV/Å, and found its force constants by perturbation theory, at 500 eV and the k-point (¼, ¼, ¼). They were interpolated to 4×4×4 wavevectors, with the long-ranged forces of the Born charges. A mode's diffusivity sums its couplings to the others by the heat flux, and we gave that sum's delta function a Gaussian's standard deviation of 2.1 meV, which is four spacings of the lower half of the modes. The modes have Bose–Einstein statistics, and the structure is frozen at every temperature. Anharmonicity, the long free paths of sound waves, any electrons' heat and a film's interfaces are left out.", "known_error": "It failed its check, and can read far too low. For 17 films of silicon nitride, silicon and carbon at room temperature, it gave a median 0.7 of the measured value, and 0.4 to 1.0 for eight in ten. It told them apart no better than one constant does. Hydrogenated silicon came out at a third of the measured value, and a bulk diamond-like carbon at under a tenth. Three carbon films read 0.8 to 1.5 at room temperature, and 0.4 to 0.9 at 100 K.", "cautions": ["Some of these results are doubtful; see the notes after them."], "at_300_k_w_per_m_k": 1.0, "along_x_y_and_z_at_300_k_w_per_m_k": [0.925, 1.11, 0.965], "by_temperature_w_per_m_k": {"100 K": 0.353, "150 K": 0.564, "200 K": 0.742, "250 K": 0.886, "300 K": 1.0, "400 K": 1.16, "500 K": 1.26, "600 K": 1.32}, "notes_on_the_results": {"cautions": ["In this cell, halving or doubling the Gaussian changes the value at 100 K by 18%."]}}, "dielectric_response": {"method": "Perturbation theory in r²SCAN+rVV10 by our DFT code, on a shifted 2×2×2 mesh, with the ions' part from the harmonic modes at Γ. One soft mode can dominate that part in a cell.", "known_error": "These weren't checked against measurements, and defect levels in a quenched cell's gap can inflate them. In 16 cells the electronic constant was a median 7% above that of a method in VASP, and the static one 11%.", "electronic_dielectric_constant": 7.05, "static_dielectric_constant": 9.81, "mean_born_charges_e": {"B": 1.29, "C": -1.09, "H": -0.13, "Si": 2.6}}, "run_times": ["r²SCAN+rVV10 relaxation, perturbation theory with a field and Allen–Feldman sums in our DFT code (123 atoms): 627 s on 16 vCPUs (AMD EPYC)."]}